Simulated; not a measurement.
{"formula": "Ca3N2", "space_group": "P-3m1", "property": "relaxed structure and formation energy", "method": {"name": "r²SCAN", "program": "dft", "known_error": "On compounds other than oxides and halides in our tests, it missed measured formation enthalpies by 0.06 eV per atom and volumes by 1.6% on average. Its competing phases and elements may have used any of our builds. Put on one zero, their energies agreed within 0.13 meV per atom in nine of ten, but about one magnetic run in fifty ended in another state."}, "notes": ["A learned potential took the relaxation's first steps, and DFT finished it. No distortion of lower symmetry was looked for, except any that an order of spins or orbitals brings, so the crystal may be unstable against one.", "The hull is built from a list of measured and predicted phases of these elements, in the same method. Most of those were relaxed by a learned potential and then loosely by DFT, which in a few left the potential's cell as it was.", "A label such as Ca1 counts that element's sites, in the structure's order.", "The formation energy is relative to fcc Ca and N₂ molecules.", "The gap in r²SCAN is typically 20 to 30% too narrow, by our tests."], "structure": {"cell": {"a": 3.881, "c": 6.566}, "sites": [["Ca", "1a", 0, 0, 0], ["Ca", "2d", "1/3", "2/3", 0.3393], ["N", "2d", "1/3", "2/3", 0.763]], "relaxed_in": "r²SCAN", "before_relaxation": {"source": "a calculated one from the Alexandria database", "space_group": "P-3m1", "cell": {"a": 3.851, "c": 6.935}, "sites": [["Ca", "1a", 0, 0, 0], ["Ca", "2d", "1/3", "2/3", 0.3343], ["N", "2d", "1/3", "2/3", 0.7707]]}}, "values": {"formation_energy_eV_per_atom": -0.866, "energy_above_hull_meV_per_atom": 87, "cohesive_energy_eV_per_atom": 4.03, "band_gap_eV": 2.23, "gap_is_direct": false, "least_direct_gap_eV": 2.57, "density_g_per_cm3": 2.87, "volume_Å3_per_atom": 17.13, "magnetic_order": "none", "dimensions_of_bonding": 3, "is_polar": false, "nearest_neighbours_Å": {"Ca–N": 2.34}, "neighbours": {"Ca1": "6 N at 2.73 Å [CaN₆ octahedron]", "Ca2": "4 N (3 at 2.34 and 1 at 2.78 Å) [CaN₄ tetrahedron, uneven bonds]", "N": "7 Ca (3 at 2.34, 3 at 2.73 and 1 at 2.78 Å)"}, "shortest_distances_of_other_pairs_Å": {"Ca–Ca": 3.08}, "lowest_mixture_of_other_formulas": [{"formula": "Ca8N5", "space_group": "F-43m", "share_of_atoms": 0.867, "formation_energy_eV_per_atom": -0.895, "structure_is_from": "Alexandria"}, {"formula": "CaN", "space_group": "C2/m", "share_of_atoms": 0.133, "formation_energy_eV_per_atom": -0.856, "structure_is_by_analogy": true}], "energy_above_that_mixture_meV_per_atom": 24}, "measured": ["Measured on Ca3N2 (α, anti-bixbyite, Ia-3): band gap 1.55 eV.", "Measured on Ca3N2 (α, Ia-3): density 2.67 g/cm³ (X-ray).", "Measured on Ca3N2 (Ia-3): density 2.63 g/cm³ (given as specific gravity).", "Measured on Ca3N2 (cubic, Ia-3): density 2.63 g/cm³ (X-ray).", "Measured on Ca3N2 (Ia-3): formation enthalpy -431 kJ/mol (298 K).", "Measured on Ca3N2 (Ia-3): formation enthalpy -439 kJ/mol, or -0.911 eV per atom (by oxide melt drop solution calorimetry).", "Measured on Ca3N2 (Ia-3): formation enthalpy -103.2 kcal/mol."], "notes_on_the_results": {"notes": ["Through its 6 N, Ca1 shares edges with 12 Ca, and corners with 12 Ca (Ca–N–Ca 125 to 162°). Through its 4 N, Ca2 shares edges with 6 Ca, and corners with 12 Ca (Ca–N–Ca 112 to 162°).", "The strongest bonds, judged by their lengths, form a three-dimensional network, which would be layers without the Ca–N bonds of 2.78 Å or more.", "The crystal lies 87 meV per atom above another structure of this formula, one from the Materials Project in space group Ia-3. That structure has a formation energy of −0.953 eV per atom and 18.5 Å³ per atom, and is listed with 40 atoms in its primitive cell. On its own mesh of k-points, that structure's gap is 1.6 eV in r²SCAN. The Materials Project or the COD lists a sample in that space group.", "No moments survive from a start with parallel spins.", "The band gap is indirect, from M to K. The least direct gap lies at Γ."]}, "run_times": {"relaxation_and_ground_state": ["The learned potential PET-MAD, first guess at the structure, which DFT may not use (5 atoms): 7 s on 4 vCPUs (AMD EPYC).", "r²SCAN single point, 2 runs (5 atoms): 6 s (450 k-points) and 8 s (144 k-points, spin-polarised) on 4 vCPUs (Intel Xeon).", "r²SCAN relaxation (5 atoms, 144 k-points, 6 steps): 7 s on 4 vCPUs (Intel Xeon).", "r²SCAN single point with band energies, 2 runs (5 atoms, 144 k-points): 4 s (bands at 14 k-points) and 10 s (bands at 101 k-points) on 4 vCPUs (Intel Xeon).", "Together these used 2.8 vCPU-minutes."]}}